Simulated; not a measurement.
{"formula": "Ir2PdZn6", "space_group": "P-31m", "property": "optical response and colour of a metal", "method": {"name": "r²SCAN", "program": "dft", "known_error": "In our tests on 21 metals, its reflectance near 633 nm missed the measured one by 4 percentage points in the median, but by 19 to 28 in copper, TiN and AuAl₂, and in an earlier test by 38 in VN."}, "notes": ["The spectrum is that of independent particles, without local fields or spin–orbit coupling. The free electrons' damping isn't calculated, but taken as 0.1 eV. The transitions between bands are smeared by 0.1 eV, and their lifetimes, which would smooth peaks and dips, are left out.", "A reflectance is a flat surface's at normal incidence, and the colour is that of its mirror reflection in daylight. They and ε are means over polarisations. The film is free-standing and has that mean ε, and the sunlight is AM1.5G. The sphere is far smaller than the wavelength, and a value for a range is a mean over photon energy.", "The lowest plasmon is taken as the first energy at which ε₁ rises through zero with an ε₂ under 2, or under 5 if that zero is sharp. The strongest peak of energy loss can lie far higher. Over 8 eV ε₁ often grazes zero, so the plasmon can be many eV wide, and another zero could have counted. Its energy hasn't been tested against measurement."], "values": {"unscreened_plasma_energy_of_free_electrons_eV": 5.29, "least_unscreened_plasma_energy_over_polarisations_eV": 5.06, "polarisation_of_plasmon_and_onset": "none, as they are those of the mean ε", "lowest_plasmon_eV": 14.19, "interband_onset_eV": null, "reflectance_percent": {"450 nm": 44, "550 nm": 55, "633 nm": 57, "650 nm": 58}, "permittivity_at_633_nm": {"ε1": -7.8, "ε2": 12}, "interband_ε2": {"0.5 eV": 74, "0.75 eV": 39, "1 eV": 37, "1.25 eV": 32, "1.5 eV": 17, "2 eV": 12, "3 eV": 7.5, "5 eV": 11}, "plasmonic_quality_−ε1/ε2_at_633_nm": 0.63, "colour_CIELAB": {"L*": 78, "a*": 0, "b*": 10, "C*": 10}, "sunlight_absorbed_by_an_opaque_piece_percent": 38, "daylight_through_a_10_nm_film_percent": 40, "width_of_hyperbolic_range_eV": 0.0, "absorption_of_a_small_sphere_in_water_um2_per_um3": {"400 to 700 nm": 21, "700 to 1350 nm": 6.5}, "mean_interband_ε2_from_800_to_2500_nm": 36}, "structure": {"cell": {"a": 7.161, "c": 2.77}, "sites": [["Ir", "2c", "1/3", "2/3", 0], ["Pd", "1a", 0, 0, 0], ["Zn", "6k", 0.335, 0, 0.4401]], "relaxed_in": "r²SCAN", "starting_structure": "a calculated one from the Alexandria database"}, "ground_state": {"method": "r²SCAN", "program": "dft", "energy_above_hull_meV_per_atom": 82, "magnetic_order": "none"}, "notes_on_the_results": {"notes": ["The free electrons' plasma energy is 5.29 eV (5.4 across c and 5.1 along c). The mean ε₁ first rises through zero at 2.85 eV, but with an ε₂ of 8.1 that is too damped to count as a plasmon. The lowest zero that is sharp, or has little loss, is the plasmon at 14.19 eV.", "Up to 8 eV, the mean ε₂ of the transitions between bands has a local peak of 11 at 4.8 eV. It is already over 1 at 0.3 eV, the lowest energy that is looked at, so no onset is given. A clear window, in which it stays under 1 just above the plasmon, is looked for only where the plasmon lies under 5 eV.", "At 633 nm, by axis, ε is −14 + 15i across c and 3.6 + 7.1i along c. Depending on the polarisation, it reflects 71% across c and 30% along c, a contrast of 41 points.", "Between 0.5 and 5 eV, a small sphere of it in water absorbs with its most prominent peak at 3.44 eV, where its cross-section for each volume is 38 μm² per μm³ and ε is −0.90 + 6.3i for the polarisation that absorbs most. The sphere's plasmon needs ε₁ near −3.5 and a small ε₂.", "From 1.56 eV to 3.58 eV, ε₁ is negative for one polarisation and positive for another, and that is the widest of several such stretches. But to count as hyperbolic it has to be larger in size than ε₂ in both, and no such range is 0.05 eV wide. Within that stretch it comes nearest at 2.37 eV, where ε is −7.3 + 9.0i across c and 5.4 + 6.7i along c."]}, "run_times": {"this_property": ["r²SCAN single point with independent-particle optics (9 atoms, 576 k-points, 119 bands, k·p interpolation between the k-points): 1.8 min on 4 vCPUs (Intel Xeon)."]}}